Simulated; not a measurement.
{"formula": "BaPdPtAs2", "space_group": "I4/mmm", "property": "Bader charges", "method": {"name": "r²SCAN, with Bader's analysis of the density", "program": "our DFT code", "known_error": "In our tests on over 100 crystals, our DFT code's and VASP's mean charges of an element differed by 0.01 e in the median, and by about 0.3 e at most, in perchlorates, where our DFT code's match a calculation with all the electrons."}, "notes": ["Sites are numbered by element in the order of the structure's list, and are given only where an element's atoms differ by 0.05 e or more.", "A Bader charge is not an oxidation state: in a salt it's usually smaller, and in an alloy it also counts how the atoms share the space.", "Our own script averages the atoms' charges, and gives any maximum of the density on a bond between two like atoms of a non-metal or metalloid to those atoms.", "Electrons between the atoms, as in an electride, count as an atom's unless the density has a maximum there.", "The values leave out spin–orbit coupling."], "values": {"mean_charges_e": {"Ba": 1.32, "Pd": -0.26, "Pt": -0.69, "As": -0.19}, "charges_of_unlike_sites_e": {"As1": 0.02, "As2": -0.4}, "mean_basin_volumes_Å3": {"Ba": 23.9, "Pd": 20.6, "Pt": 22.3, "As": 19.4}}, "structure": {"cell": {"a": 4.545, "c": 20.469}, "sites": [["Ba", "4e", 0, 0, 0.1236], ["Pd", "4c", 0, 0.5, 0], ["Pt", "4e", 0, 0, 0.3039], ["As", "4d", 0, 0.5, 0.25], ["As", "4e", 0, 0, 0.4315]], "relaxed_in": "r²SCAN", "starting_structure": "a calculated one, made by putting other elements into a structure from the Materials Project or the Crystallography Open Database and relaxing it with the learned potential PET-OMat"}, "ground_state": {"method": "r²SCAN", "program": "our DFT code", "energy_above_hull_meV_per_atom": 10, "magnetic_order": "none"}, "run_times": {"this_property": ["Our DFT code, r²SCAN single point with Bader charges (10 atoms, 512 k-points): 33 s on 4 vCPUs (AMD EPYC)."]}}